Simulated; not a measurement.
{"formula": "Zr3Ni4Si2", "space_group": "P-62m", "property": "orbital make-up of the electronic states", "method": {"name": "r²SCAN, with Löwdin's projections of the states", "program": "our DFT code", "known_error": "In our tests on 61 crystals, our DFT code and VASP agreed within 0.05 eV on a centre and 1 point on a share nine times in ten, but another choice of orbitals often changes a share by 10 to 60% of itself, and typically moves a centre by 0.1 eV, or by 0.3 for an early metal's d and 0.7 for a metal's p."}, "notes": ["Our DFT code projects the states on free atoms' orbitals, made orthogonal by Löwdin's method, and our own script averages over energy, so counts and shares are approximate.", "A shell's centre is the mean energy of the middle 80% of its filled states, over all its element's atoms, and its marks are the means around their 10% and 90% points. Its count includes its share of the bonds, so a formally empty shell has one too.", "Energies are from the Fermi level, and states are counted down to −12 eV, or −17 for Zr 4d and Si 3p. A shell may have gaps between its marks, so its centre is a mean and needn't be a level. Weight in a distant band can pull a mark far out, and the centre too.", "Densities of states are of both spins, and are converged to about 5%, except beside narrow peaks and in dips. Those at the Fermi level are averaged over about 0.1 eV, so beside a steep edge they take in its tail.", "The rest of the states lies in shells that aren't named, such as most elements' outer s, or in no orbital, as between the atoms. Most metals' empty p shells aren't projected on, so their neighbours' counts and shares take in part of that weight."], "structure": {"cell": {"a": 6.321, "c": 3.83}, "sites": [["Zr", "3f", 0.3928, 0, 0], ["Ni", "1a", 0, 0, 0], ["Ni", "3g", 0.7558, 0, 0.5], ["Si", "2d", "1/3", "2/3", 0.5]], "relaxed_in": "r²SCAN", "starting_structure": "a calculated one from the Alexandria database"}, "values": {"filled_shells": {"Zr 4d": {"electrons_per_atom": 3.2, "centre_eV": -2.53, "lower_mark_eV": -5.8, "upper_mark_eV": -0.5}, "Ni 3d": {"electrons_per_atom": 8.8, "centre_eV": -2.11, "lower_mark_eV": -3.5, "upper_mark_eV": -0.8}, "Si 3p": {"electrons_per_atom": 3.1, "centre_eV": -3.17, "lower_mark_eV": -5.2, "upper_mark_eV": -0.9}}, "states_at_the_fermi_level_per_eV_per_atom": 0.89, "mean_states_per_eV_per_atom_in_ranges_from_the_fermi_level": {"−1.5 to 0 eV": 1.05, "−0.3 to 0 eV": 0.99, "0 to 0.3 eV": 0.71, "0 to 1.5 eV": 0.5}, "shares_at_the_fermi_level_percent": {"Ni 3d": 48, "Zr 4d": 33, "Si 3p": 10, "the rest": 10}, "states_at_the_fermi_level_per_eV_per_atom_of_its_element": {"Zr 4d": 0.87, "Ni 3d": 0.95, "Si 3p": 0.41}}, "ground_state": {"method": "r²SCAN", "program": "our DFT code", "energy_above_hull_meV_per_atom": 72, "magnetic_order": "none"}, "notes_on_the_results": {"notes": ["Within 1.5 eV of the Fermi level the density of states, per eV and atom and averaged over about 0.1 eV, is highest (1.98) at −1.30 eV. It stays above half of that from −2.28 to −1.12 eV, which reaches beyond those 1.5 eV. Within 1.5 eV of the Fermi level it is lowest (0.29) at +0.75 eV."]}, "run_times": {"this_property": ["Our DFT code, r²SCAN single point with density of states (9 atoms, 441 k-points, 2,448-point k-mesh for the density of states): 54 s on 4 vCPUs (AMD EPYC)."]}}